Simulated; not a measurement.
{"formula": "ZnSnAsP", "space_group": "R3m", "property": "refractive index and optical absorption", "method": {"name": "r²SCAN by independent particles, moved to HSE06's gap, without excitons, local fields, phonons or spin–orbit coupling", "program": "dft", "known_error": "In our tests on 54 crystals with direct gaps over 1.2 eV, it missed the refractive index measured below the gap by 3% on average, while Abbe numbers were about a quarter too high, and absorption near the edge was often only half the measured."}, "notes": ["The remaining notes are on the crystal's structure and ground state.", "The ground state's two gaps alone don't show whether spin–orbit coupling has inverted the bands."], "caution": "Some of these results are doubtful; see the notes after them.", "values": {"refractive_index_at_long_wavelengths": 3.44, "electronic_permittivity": 11.9, "refractive_index_at_589_nm": 4.03, "refractive_index_at_589_nm_by_polarisation": {"across c": 3.71, "along c": 4.63}, "birefringence_at_long_wavelengths": 0.147, "birefringence_at_589_nm": 0.913, "abbe_number": null, "onset_of_direct_absorption_at_1_per_μm_eV": 0.67, "onset_above_band_gap_eV": 0.08, "onset_of_direct_absorption_at_10_per_μm_eV": 1.95, "direct_absorption_at_589_nm_per_μm": 15, "efficiency_of_an_ideal_solar_cell_0.5_μm_thick_by_direct_absorption_percent": 16.2}, "structure": {"cell": {"a": 4.062, "c": 20.121}, "sites": [["Zn", "3a", 0, 0, 0], ["Sn", "3a", 0, 0, 0.4767], ["As", "3a", 0, 0, 0.8699], ["P", "3a", 0, 0, 0.3538]], "relaxed_in": "r²SCAN", "starting_structure": "a calculated one from the Alexandria database"}, "ground_state": {"method": "r²SCAN", "program": "dft", "energy_above_hull_meV_per_atom": 39, "magnetic_order": "none"}, "notes_on_the_results": {"notes": ["Every transition is moved up by 0.36 eV, which makes the least direct gap 0.59 eV, as in HSE06. That is also its band gap.", "The transition across r²SCAN's least direct gap, at Γ, is allowed: its Kane energy 2|p|²/m is 2.79 eV, as a mean over polarisations (4.2 across c and 0.00 along c). That is summed over the 2 transitions within about 0.03 eV of the lowest.", "Some polarisation reaches 1 per μm at 0.62 eV, and at 1.25 eV all of them do, a spread of 0.63 eV. By axis, it is first reached at 0.62 eV across c and 1.25 eV along c.", "Up to 8 eV, the mean ε₂, smoothed, has a peak of 20 at 4.2 eV.", "Light of 589 nm lies above the direct gap, so the index there is the real part of a complex one, which we haven't tested and which can change fast with the wavelength. The mean index doesn't rise from 656 nm to 486, where it is 4.06 and 3.64, so it has no Abbe number.", "Sunlight (AM1.5G) offers 62.7 mA/cm² above the band gap of 0.59 eV, of which a film 500 nm thick on a mirror, with no reflection at its front, absorbs 55.1. With only the radiative loss of a perfect absorber with that gap, a film's efficiency would be 16.2%. That is as uncertain as the absorption near the edge.", "The shift exceeds the gap that it corrects, so the strength of the absorption near the edge is uncertain.", "The onsets share the error of HSE06's gap. In our tests on 27 semiconductors to which it gave under 1 eV, HSE06 missed the measured gap by 0.2 eV on average.", "The remaining notes are on the crystal's structure and ground state.", "In r²SCAN, a gap as narrow as this crystal's is often half the real one, or less."]}, "run_times": {"this_property": ["HSE06 single point with band energies, 2 runs (4 atoms, 196 k-points, bands at 3 k-points): 18 to 21 s each on 16 vCPUs (AMD EPYC).", "r²SCAN single point with independent-particle optics, 2 runs (4 atoms, 392 k-points): 9 s (1 k-point for the optics, 6 empty bands) and 89 s (19 empty bands) on 4 vCPUs (AMD EPYC).", "Together these used 17 vCPU-minutes."]}}